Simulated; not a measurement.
{"material": "amorphous Hf₀.₇In₀.₃O₁.₈₅ on 4H-SiC", "family": "amorphous insulators on GaN and silicon carbide", "design": {"channel": "4H-SiC", "host": "Hf", "guest": "In", "share": 0.3, "nitrogen": 0}, "what": "one periodic stack of amorphous Hf₀.₇In₀.₃O₁.₈₅ and 4H-SiC(0001), with two interfaces", "formula": "Hf24In10C120H24O75Si120", "method": "Quenched from the melt with the learned potential PET-MAD, and partly relaxed in r²SCAN with the channel's inner planes held. The barriers use this stack's line-up, HSE06 edges for the channel, and dielectric-dependent PBE0 edges for the vibrating glass. The channel is two mirrored halves, whose backs are capped with hydrogen and face each other across a gap.", "check_against_measurements": {"summary": "Barriers for holes were compared with 18 photoemission values from three groups, mostly of simple oxides on GaN. A change of insulator within one group's values was 0.63 eV off, against 1.03 eV for predicting no change, but among the metal oxides alone it was hardly better than predicting no change. Barriers for electrons failed the same check (1.6 eV off, no better than no change), and oxynitrides, the interface's own dipole and the other properties are unchecked.", "properties": {"barrier for holes": {"bar": "missed, with an error in a change of 0.63 eV, where 0.5 was allowed and predicting no change gives 1.03", "least_change_taken_as_resolved": "0.65 eV"}}, "failed": {"barrier for electrons": "an error in a change of 1.63 eV, against a bar of 0.50 and 1.60 for predicting no change"}}, "known_limit": "Against 12 measured cases on GaN and SiC, ten of this method's conduction edges were within about 0.8 eV, as often high as low. MgO's was about 3 eV too low, and that of an oxide of Al and Ti 1.5 eV too high. So a change in the barrier for electrons between insulators was no better than predicting none.", "caveats": ["By our own rule, a cell is partly crystallised if its cations' strongest Bragg peak is over half a perfect crystal's. Glassy ones have 0.15 to 0.4 of it, and some lie between.", "The hybrid's gaps of these glasses can miss those of real films by about 2 eV either way. Silica's is 9.9 eV against a measured 8.9 (Afanas'ev and Stesmans, 2000), and MgO's barriers on GaN are 2.3 eV for holes and 0.1 for electrons, against a measured 1.2 and 2.8 (Supardan and colleagues, 2019)."], "against_photoemission": "This very pair wasn't compared. In the check's HfO₂ on 4H-SiC, the insulator's conduction edge over the channel's valence edge is 0.23 eV above one group's measured value, and the barrier for holes is 0.57 eV above one group's measured value. This design may miss by another amount.", "quench_ps": 13.8, "partly_crystallised": false, "strongest_bragg_peak_of_the_cations": 0.286, "barriers_ev": {"electrons": -0.443, "holes": 2.183}, "r2scan_gap_at_one_k_point_ev": 2.716, "largest_force_left_ev_angstrom": 0.049, "structure_from_learned_potential": {"lattice_angstrom": [[9.228, 5.328, 0.0], [-9.228, 5.328, 0.0], [0.0, 0.0, 43.899]], "sites_fractional": [["Si", 0.9957, 0.502, 0.6247], ["Si", 0.1675, 0.8374, 0.6242], ["Si", 0.9988, 0.0005, 0.6246], ["Si", 0.1623, 0.3339, 0.6247], ["Si", 0.3306, 0.6694, 0.6241], ["Si", 0.3303, 0.1676, 0.6241], ["Si", 0.4973, 0.5024, 0.6237], ["Si", 0.6626, 0.833, 0.6235], ["Si", 0.4986, 0.0019, 0.6243], ["Si", 0.6623, 0.3352, 0.6251], ["Si", 0.8296, 0.6661, 0.6244], ["Si", 0.83, 0.1693, 0.6243], ["C", 0.1638, 0.6682, 0.6106], ["C", 0.3326, 0.0025, 0.6098], ["C", 0.1646, 0.1683, 0.61], ["C", 0.3302, 0.5018, 0.6103], ["C", 0.4967, 0.8347, 0.6095], ["C", 0.4969, 0.3349, 0.6103], ["C", 0.6644, 0.6671, 0.6095], ["C", 0.8315, 0.0017, 0.6109], ["C", 0.6642, 0.1693, 0.6101], ["C", 0.8297, 0.4993, 0.61], ["C", 0.9985, 0.8334, 0.6103], ["C", 0.9971, 0.3356, 0.6101], ["Si", 0.166, 0.6669, 0.5671], ["Si", 0.3332, 0.0005, 0.5669], ["Si", 0.1663, 0.167, 0.5671], ["Si", 0.3327, 0.5003, 0.5671], ["Si", 0.4992, 0.8335, 0.5668], ["Si", 0.4996, 0.3336, 0.5671], ["Si", 0.6663, 0.6665, 0.5668], ["Si", 0.8332, 0.0005, 0.5673], ["Si", 0.6664, 0.1674, 0.5671], ["Si", 0.8326, 0.4995, 0.5671], ["Si", 0.9998, 0.8332, 0.5672], ["Si", 0.9993, 0.3337, 0.5671], ["C", 0.1667, 0.5, 0.5527], ["C", 0.3333, 0.8333, 0.5527], ["C", 0.1667, 1.0, 0.5527], ["C", 0.3333, 0.3333, 0.5527], ["C", 0.5, 0.6667, 0.5527], ["C", 0.5, 0.1667, 0.5527], ["C", 0.6667, 0.5, 0.5527], ["C", 0.8333, 0.8333, 0.5527], ["C", 0.6667, 1.0, 0.5527], ["C", 0.8333, 0.3333, 0.5527], ["C", 0.0, 0.6667, 0.5527], ["C", 0.0, 0.1667, 0.5527], ["Si", 0.1667, 0.5, 0.5095], ["Si", 0.3333, 0.8333, 0.5095], ["Si", 0.1667, 1.0, 0.5095], ["Si", 0.3333, 0.3333, 0.5095], ["Si", 0.5, 0.6667, 0.5095], ["Si", 0.5, 0.1667, 0.5095], ["Si", 0.6667, 0.5, 0.5095], ["Si", 0.8333, 0.8333, 0.5095], ["Si", 0.6667, 1.0, 0.5095], ["Si", 0.8333, 0.3333, 0.5095], ["Si", 0.0, 0.6667, 0.5095], ["Si", 0.0, 0.1667, 0.5095], ["C", 0.1667, 0.6667, 0.4952], ["C", 0.3333, 0.0, 0.4952], ["C", 0.1667, 0.1667, 0.4952], ["C", 0.3333, 0.5, 0.4952], ["C", 0.5, 0.8333, 0.4952], ["C", 0.5, 0.3333, 0.4952], ["C", 0.6667, 0.6667, 0.4952], ["C", 0.8333, 0.0, 0.4952], ["C", 0.6667, 0.1667, 0.4952], ["C", 0.8333, 0.5, 0.4952], ["C", 0.0, 0.8333, 0.4952], ["C", 0.0, 0.3333, 0.4952], ["Si", 0.1667, 0.6667, 0.4522], ["Si", 0.3333, 0.0, 0.4522], ["Si", 0.1667, 0.1667, 0.4522], ["Si", 0.3333, 0.5, 0.4522], ["Si", 0.5, 0.8333, 0.4522], ["Si", 0.5, 0.3333, 0.4522], ["Si", 0.6667, 0.6667, 0.4522], ["Si", 0.8333, 0.0, 0.4522], ["Si", 0.6667, 0.1667, 0.4522], ["Si", 0.8333, 0.5, 0.4522], ["Si", 0.0, 0.8333, 0.4522], ["Si", 0.0, 0.3333, 0.4522], ["C", 1.0, 0.5, 0.438], ["C", 0.1667, 0.8333, 0.438], ["C", 0.0, 0.0, 0.438], ["C", 0.1667, 0.3333, 0.438], ["C", 0.3333, 0.6667, 0.438], ["C", 0.3333, 0.1667, 0.438], ["C", 0.5, 0.5, 0.438], ["C", 0.6667, 0.8333, 0.438], ["C", 0.5, 1.0, 0.438], ["C", 0.6667, 0.3333, 0.438], ["C", 0.8333, 0.6667, 0.438], ["C", 0.8333, 0.1667, 0.438], ["Si", 1.0, 0.5, 0.3948], ["Si", 0.1667, 0.8333, 0.3948], ["Si", 0.0, 0.0, 0.3948], ["Si", 0.1667, 0.3333, 0.3948], ["Si", 0.3333, 0.6667, 0.3948], ["Si", 0.3333, 0.1667, 0.3948], ["Si", 0.5, 0.5, 0.3948], ["Si", 0.6667, 0.8333, 0.3948], ["Si", 0.5, 1.0, 0.3948], ["Si", 0.6667, 0.3333, 0.3948], ["Si", 0.8333, 0.6667, 0.3948], ["Si", 0.8333, 0.1667, 0.3948], ["C", 0.1667, 0.6667, 0.3805], ["C", 0.3333, 0.0, 0.3805], ["C", 0.1667, 0.1667, 0.3805], ["C", 0.3333, 0.5, 0.3805], ["C", 0.5, 0.8333, 0.3805], ["C", 0.5, 0.3333, 0.3805], ["C", 0.6667, 0.6667, 0.3805], ["C", 0.8333, 0.0, 0.3805], ["C", 0.6667, 0.1667, 0.3805], ["C", 0.8333, 0.5, 0.3805], ["C", 0.0, 0.8333, 0.3805], ["C", 0.0, 0.3333, 0.3805], ["H", 0.1667, 0.6667, 0.3561], ["H", 0.3333, 0.0, 0.3561], ["H", 0.1667, 0.1667, 0.3561], ["H", 0.3333, 0.5, 0.3561], ["H", 0.5, 0.8333, 0.3561], ["H", 0.5, 0.3333, 0.3561], ["H", 0.6667, 0.6667, 0.3561], ["H", 0.8333, 0.0, 0.3561], ["H", 0.6667, 0.1667, 0.3561], ["H", 0.8333, 0.5, 0.3561], ["H", 0.0, 0.8333, 0.3561], ["H", 0.0, 0.3333, 0.3561], ["Si", 0.0029, 0.5063, 0.9989], ["Si", 0.1682, 0.8344, 0.0005], ["Si", 0.003, 0.0044, 0.0003], ["Si", 0.1664, 0.3359, 0.999], ["Si", 0.3378, 0.6719, 0.9989], ["Si", 0.3357, 0.1712, 0.9988], ["Si", 0.5002, 0.5054, 0.0001], ["Si", 0.6717, 0.842, 0.9982], ["Si", 0.5017, 0.0062, 0.9991], ["Si", 0.671, 0.3419, 0.0], ["Si", 0.8359, 0.6705, 0.9995], ["Si", 0.8364, 0.175, 0.0], ["C", 0.1708, 0.6694, 0.014], ["C", 0.3352, 0.004, 0.0139], ["C", 0.1687, 0.1703, 0.0139], ["C", 0.3336, 0.5038, 0.0138], ["C", 0.5037, 0.8389, 0.0132], ["C", 0.5022, 0.3385, 0.0136], ["C", 0.6688, 0.673, 0.013], ["C", 0.8364, 0.0061, 0.0136], ["C", 0.6682, 0.1724, 0.0136], ["C", 0.8363, 0.5051, 0.0146], ["C", 0.0013, 0.837, 0.0143], ["C", 0.0018, 0.3388, 0.0139], ["Si", 0.1675, 0.6668, 0.0571], ["Si", 0.3337, 0.0007, 0.057], ["Si", 0.167, 0.1672, 0.057], ["Si", 0.333, 0.5006, 0.057], ["Si", 0.5005, 0.8341, 0.0568], ["Si", 0.5002, 0.3341, 0.057], ["Si", 0.667, 0.668, 0.0567], ["Si", 0.8338, 0.0009, 0.0571], ["Si", 0.6668, 0.1677, 0.0571], ["Si", 0.8339, 0.5009, 0.0573], ["Si", 0.0001, 0.8339, 0.0573], ["Si", 0.0003, 0.3344, 0.057], ["C", 0.1667, 0.5, 0.0716], ["C", 0.3333, 0.8333, 0.0716], ["C", 0.1667, 1.0, 0.0716], ["C", 0.3333, 0.3333, 0.0716], ["C", 0.5, 0.6667, 0.0716], ["C", 0.5, 0.1667, 0.0716], ["C", 0.6667, 0.5, 0.0716], ["C", 0.8333, 0.8333, 0.0716], ["C", 0.6667, 1.0, 0.0716], ["C", 0.8333, 0.3333, 0.0716], ["C", 0.0, 0.6667, 0.0716], ["C", 0.0, 0.1667, 0.0716], ["Si", 0.1667, 0.5, 0.1147], ["Si", 0.3333, 0.8333, 0.1147], ["Si", 0.1667, 1.0, 0.1147], ["Si", 0.3333, 0.3333, 0.1147], ["Si", 0.5, 0.6667, 0.1147], ["Si", 0.5, 0.1667, 0.1147], ["Si", 0.6667, 0.5, 0.1147], ["Si", 0.8333, 0.8333, 0.1147], ["Si", 0.6667, 1.0, 0.1147], ["Si", 0.8333, 0.3333, 0.1147], ["Si", 0.0, 0.6667, 0.1147], ["Si", 0.0, 0.1667, 0.1147], ["C", 0.1667, 0.6667, 0.1291], ["C", 0.3333, 0.0, 0.1291], ["C", 0.1667, 0.1667, 0.1291], ["C", 0.3333, 0.5, 0.1291], ["C", 0.5, 0.8333, 0.1291], ["C", 0.5, 0.3333, 0.1291], ["C", 0.6667, 0.6667, 0.1291], ["C", 0.8333, 0.0, 0.1291], ["C", 0.6667, 0.1667, 0.1291], ["C", 0.8333, 0.5, 0.1291], ["C", 0.0, 0.8333, 0.1291], ["C", 0.0, 0.3333, 0.1291], ["Si", 0.1667, 0.6667, 0.1721], ["Si", 0.3333, 0.0, 0.1721], ["Si", 0.1667, 0.1667, 0.1721], ["Si", 0.3333, 0.5, 0.1721], ["Si", 0.5, 0.8333, 0.1721], ["Si", 0.5, 0.3333, 0.1721], ["Si", 0.6667, 0.6667, 0.1721], ["Si", 0.8333, 0.0, 0.1721], ["Si", 0.6667, 0.1667, 0.1721], ["Si", 0.8333, 0.5, 0.1721], ["Si", 0.0, 0.8333, 0.1721], ["Si", 0.0, 0.3333, 0.1721], ["C", 1.0, 0.5, 0.1863], ["C", 0.1667, 0.8333, 0.1863], ["C", 0.0, 0.0, 0.1863], ["C", 0.1667, 0.3333, 0.1863], ["C", 0.3333, 0.6667, 0.1863], ["C", 0.3333, 0.1667, 0.1863], ["C", 0.5, 0.5, 0.1863], ["C", 0.6667, 0.8333, 0.1863], ["C", 0.5, 1.0, 0.1863], ["C", 0.6667, 0.3333, 0.1863], ["C", 0.8333, 0.6667, 0.1863], ["C", 0.8333, 0.1667, 0.1863], ["Si", 1.0, 0.5, 0.2294], ["Si", 0.1667, 0.8333, 0.2294], ["Si", 0.0, 0.0, 0.2294], ["Si", 0.1667, 0.3333, 0.2294], ["Si", 0.3333, 0.6667, 0.2294], ["Si", 0.3333, 0.1667, 0.2294], ["Si", 0.5, 0.5, 0.2294], ["Si", 0.6667, 0.8333, 0.2294], ["Si", 0.5, 1.0, 0.2294], ["Si", 0.6667, 0.3333, 0.2294], ["Si", 0.8333, 0.6667, 0.2294], ["Si", 0.8333, 0.1667, 0.2294], ["C", 0.1667, 0.6667, 0.2438], ["C", 0.3333, 0.0, 0.2438], ["C", 0.1667, 0.1667, 0.2438], ["C", 0.3333, 0.5, 0.2438], ["C", 0.5, 0.8333, 0.2438], ["C", 0.5, 0.3333, 0.2438], ["C", 0.6667, 0.6667, 0.2438], ["C", 0.8333, 0.0, 0.2438], ["C", 0.6667, 0.1667, 0.2438], ["C", 0.8333, 0.5, 0.2438], ["C", 0.0, 0.8333, 0.2438], ["C", 0.0, 0.3333, 0.2438], ["H", 0.1667, 0.6667, 0.2682], ["H", 0.3333, 0.0, 0.2682], ["H", 0.1667, 0.1667, 0.2682], ["H", 0.3333, 0.5, 0.2682], ["H", 0.5, 0.8333, 0.2682], ["H", 0.5, 0.3333, 0.2682], ["H", 0.6667, 0.6667, 0.2682], ["H", 0.8333, 0.0, 0.2682], ["H", 0.6667, 0.1667, 0.2682], ["H", 0.8333, 0.5, 0.2682], ["H", 0.0, 0.8333, 0.2682], ["H", 0.0, 0.3333, 0.2682], ["O", 0.8841, 0.4107, 0.9056], ["O", 0.001, 0.23, 0.8422], ["Hf", 0.2156, 0.724, 0.6964], ["O", 0.7367, 0.3059, 0.7909], ["In", 0.9207, 0.8265, 0.8137], ["O", 0.875, 0.9147, 0.899], ["O", 0.5076, 0.0086, 0.9614], ["O", 0.9478, 0.6484, 0.8002], ["O", 0.4561, 0.1703, 0.7766], ["O", 0.0691, 0.7804, 0.9082], ["O", 0.5533, 0.2511, 0.9055], ["Hf", 0.0098, 0.7559, 0.7534], ["O", 0.3775, 0.5907, 0.7703], ["O", 0.3875, 0.0616, 0.8514], ["In", 0.2112, 0.8859, 0.8729], ["O", 0.4759, 0.933, 0.7981], ["O", 0.8221, 0.6524, 0.661], ["In", 0.2217, 0.348, 0.8155], ["O", 0.488, 0.5027, 0.6618], ["Hf", 0.0193, 0.381, 0.8785], ["O", 0.0007, 0.0054, 0.9618], ["O", 0.6704, 0.7634, 0.7197], ["Hf", 0.828, 0.9712, 0.7422], ["O", 0.8604, 0.5417, 0.7443], ["O", 0.2386, 0.2252, 0.8484], ["O", 0.3281, 0.1677, 0.6618], ["Hf", 0.1446, 0.9933, 0.6925], ["O", 0.243, 0.9229, 0.7264], ["O", 0.0227, 0.7141, 0.7066], ["Hf", 0.7089, 0.7377, 0.8793], ["O", 0.507, 0.0085, 0.6614], ["Hf", 0.5236, 0.1351, 0.8174], ["In", 0.112, 0.5987, 0.8113], ["Hf", 0.659, 0.9179, 0.8161], ["O", 0.2437, 0.2672, 0.7747], ["O", 0.0015, 0.5186, 0.9621], ["O", 0.1601, 0.824, 0.9637], ["Hf", 0.0316, 0.0738, 0.8668], ["O", 0.8315, 0.9375, 0.8407], ["In", 0.3117, 0.4804, 0.9342], ["O", 0.818, 0.3345, 0.7089], ["Hf", 0.9343, 0.6095, 0.9305], ["O", 0.0623, 0.9188, 0.8486], ["O", 0.993, 0.1997, 0.9012], ["Hf", 0.5892, 0.6271, 0.7562], ["O", 0.357, 0.6797, 0.9607], ["O", 0.684, 0.0267, 0.913], ["O", 0.8369, 0.1783, 0.9622], ["Hf", 0.5056, 0.6814, 0.69], ["O", 0.9933, 0.5067, 0.6627], ["O", 0.6442, 0.4837, 0.7146], ["O", 0.3703, 0.8421, 0.8984], ["In", 0.58, 0.4341, 0.9309], ["Hf", 0.8844, 0.2524, 0.8075], ["Hf", 0.6669, 0.3602, 0.7522], ["O", 0.4916, 0.5083, 0.9625], ["O", 0.4155, 0.4916, 0.7189], ["Hf", 0.5011, 0.855, 0.9325], ["O", 0.6136, 0.8203, 0.7736], ["O", 0.544, 0.7571, 0.8455], ["O", 0.4086, 0.7783, 0.7173], ["In", 0.1757, 0.991, 0.9389], ["O", 0.0118, 0.9983, 0.6614], ["O", 0.8268, 0.1809, 0.662], ["Hf", 0.397, 0.7869, 0.7638], ["O", 0.7455, 0.6578, 0.8408], ["In", 0.202, 0.4023, 0.7458], ["O", 0.9988, 0.9441, 0.7265], ["Hf", 0.4531, 0.3355, 0.6941], ["O", 0.1436, 0.5181, 0.7126], ["O", 0.6437, 0.8167, 0.66], ["O", 0.5311, 0.2111, 0.7176], ["O", 0.2031, 0.5241, 0.899], ["Hf", 0.4069, 0.2442, 0.875], ["O", 0.5241, 0.7071, 0.9034], ["O", 0.2659, 0.1876, 0.716], ["O", 0.1599, 0.3325, 0.9621], ["Hf", 0.2638, 0.0983, 0.7585], ["O", 0.6831, 0.8658, 0.9602], ["Hf", 0.8639, 0.0391, 0.9333], ["O", 0.2089, 0.0801, 0.896], ["O", 0.3361, 0.1708, 0.9617], ["O", 0.8413, 0.0708, 0.7839], ["O", 0.8371, 0.6657, 0.9624], ["O", 0.2372, 0.7467, 0.8446], ["In", 0.7615, 0.4863, 0.8247], ["O", 0.0069, 0.2125, 0.7259], ["O", 0.8231, 0.7782, 0.7681], ["O", 0.1481, 0.3321, 0.6616], ["Hf", 0.6468, 0.1399, 0.6929], ["O", 0.6939, 0.1107, 0.8321], ["O", 0.1856, 0.7131, 0.7679], ["In", 0.7029, 0.2209, 0.9296], ["O", 0.3306, 0.6763, 0.6622], ["O", 0.7008, 0.0326, 0.7208], ["Hf", 0.3571, 0.6823, 0.8697], ["O", 0.4064, 0.4033, 0.9015], ["O", 0.2257, 0.5091, 0.8407], ["Hf", 0.8374, 0.531, 0.6942], ["O", 0.1868, 0.8512, 0.662], ["O", 0.9263, 0.4298, 0.8394], ["O", 0.6792, 0.3534, 0.9621], ["O", 0.6523, 0.3365, 0.663], ["O", 0.6083, 0.4749, 0.7778], ["O", 0.5607, 0.325, 0.8392], ["Hf", 0.0004, 0.3265, 0.6914], ["O", 0.1123, 0.9391, 0.7823], ["O", 0.7469, 0.5997, 0.9046], ["O", 0.0736, 0.3986, 0.7865]]}, "structure_after_r2scan": {"lattice_angstrom": [[9.228, 5.328, 0.0], [-9.228, 5.328, 0.0], [0.0, 0.0, 43.899]], "sites_fractional": [["Si", 0.9952, 0.4976, 0.6247], ["Si", 0.1667, 0.8334, 0.6244], ["Si", 0.9986, 0.9975, 0.6248], ["Si", 0.1626, 0.3305, 0.6245], ["Si", 0.3308, 0.6658, 0.624], ["Si", 0.3295, 0.1638, 0.6238], ["Si", 0.4973, 0.4982, 0.6238], ["Si", 0.6618, 0.8292, 0.624], ["Si", 0.4977, 0.998, 0.6243], ["Si", 0.6616, 0.3315, 0.6252], ["Si", 0.8296, 0.6626, 0.6251], ["Si", 0.8296, 0.1651, 0.6242], ["C", 0.1635, 0.6647, 0.6108], ["C", 0.3318, 0.9988, 0.6099], ["C", 0.1641, 0.1651, 0.61], ["C", 0.3306, 0.4987, 0.6105], ["C", 0.4967, 0.8317, 0.6097], ["C", 0.4967, 0.3314, 0.6103], ["C", 0.6646, 0.6643, 0.61], ["C", 0.8309, 0.998, 0.6111], ["C", 0.6638, 0.166, 0.6104], ["C", 0.8295, 0.4965, 0.6103], ["C", 0.9979, 0.8304, 0.6107], ["C", 0.9968, 0.332, 0.6102], ["Si", 0.1659, 0.6663, 0.5672], ["Si", 0.333, 0.9997, 0.5669], ["Si", 0.1662, 0.1664, 0.567], ["Si", 0.3329, 0.4998, 0.5671], ["Si", 0.4993, 0.833, 0.5669], ["Si", 0.4996, 0.333, 0.567], ["Si", 0.6664, 0.6661, 0.567], ["Si", 0.833, 0.9996, 0.5674], ["Si", 0.6662, 0.1669, 0.5672], ["Si", 0.8325, 0.499, 0.5672], ["Si", 0.9996, 0.8326, 0.5674], ["Si", 0.9992, 0.3331, 0.5671], ["C", 0.1667, 0.5, 0.5527], ["C", 0.3333, 0.8333, 0.5527], ["C", 0.1667, 1.0, 0.5527], ["C", 0.3333, 0.3333, 0.5527], ["C", 0.5, 0.6667, 0.5527], ["C", 0.5, 0.1667, 0.5527], ["C", 0.6667, 0.5, 0.5527], ["C", 0.8333, 0.8333, 0.5527], ["C", 0.6667, 1.0, 0.5527], ["C", 0.8333, 0.3333, 0.5527], ["C", 0.0, 0.6667, 0.5527], ["C", 0.0, 0.1667, 0.5527], ["Si", 0.1667, 0.5, 0.5095], ["Si", 0.3333, 0.8333, 0.5095], ["Si", 0.1667, 1.0, 0.5095], ["Si", 0.3333, 0.3333, 0.5095], ["Si", 0.5, 0.6667, 0.5095], ["Si", 0.5, 0.1667, 0.5095], ["Si", 0.6667, 0.5, 0.5095], ["Si", 0.8333, 0.8333, 0.5095], ["Si", 0.6667, 1.0, 0.5095], ["Si", 0.8333, 0.3333, 0.5095], ["Si", 0.0, 0.6667, 0.5095], ["Si", 0.0, 0.1667, 0.5095], ["C", 0.1667, 0.6667, 0.4952], ["C", 0.3333, 0.0, 0.4952], ["C", 0.1667, 0.1667, 0.4952], ["C", 0.3333, 0.5, 0.4952], ["C", 0.5, 0.8333, 0.4952], ["C", 0.5, 0.3333, 0.4952], ["C", 0.6667, 0.6667, 0.4952], ["C", 0.8333, 0.0, 0.4952], ["C", 0.6667, 0.1667, 0.4952], ["C", 0.8333, 0.5, 0.4952], ["C", 0.0, 0.8333, 0.4952], ["C", 0.0, 0.3333, 0.4952], ["Si", 0.1667, 0.6667, 0.4522], ["Si", 0.3333, 0.0, 0.4522], ["Si", 0.1667, 0.1667, 0.4522], ["Si", 0.3333, 0.5, 0.4522], ["Si", 0.5, 0.8333, 0.4522], ["Si", 0.5, 0.3333, 0.4522], ["Si", 0.6667, 0.6667, 0.4522], ["Si", 0.8333, 0.0, 0.4522], ["Si", 0.6667, 0.1667, 0.4522], ["Si", 0.8333, 0.5, 0.4522], ["Si", 0.0, 0.8333, 0.4522], ["Si", 0.0, 0.3333, 0.4522], ["C", 1.0, 0.5, 0.438], ["C", 0.1667, 0.8333, 0.438], ["C", 0.0, 0.0, 0.438], ["C", 0.1667, 0.3333, 0.438], ["C", 0.3333, 0.6667, 0.438], ["C", 0.3333, 0.1667, 0.438], ["C", 0.5, 0.5, 0.438], ["C", 0.6667, 0.8333, 0.438], ["C", 0.5, 1.0, 0.438], ["C", 0.6667, 0.3333, 0.438], ["C", 0.8333, 0.6667, 0.438], ["C", 0.8333, 0.1667, 0.438], ["Si", 1.0, 0.5, 0.3948], ["Si", 0.1667, 0.8333, 0.3948], ["Si", 0.0, 0.0, 0.3948], ["Si", 0.1667, 0.3333, 0.3948], ["Si", 0.3333, 0.6667, 0.3948], ["Si", 0.3333, 0.1667, 0.3948], ["Si", 0.5, 0.5, 0.3948], ["Si", 0.6667, 0.8333, 0.3948], ["Si", 0.5, 1.0, 0.3948], ["Si", 0.6667, 0.3333, 0.3948], ["Si", 0.8333, 0.6667, 0.3948], ["Si", 0.8333, 0.1667, 0.3948], ["C", 0.1667, 0.6667, 0.3805], ["C", 0.3333, 0.0, 0.3805], ["C", 0.1667, 0.1667, 0.3805], ["C", 0.3333, 0.5, 0.3805], ["C", 0.5, 0.8333, 0.3805], ["C", 0.5, 0.3333, 0.3805], ["C", 0.6667, 0.6667, 0.3805], ["C", 0.8333, 0.0, 0.3805], ["C", 0.6667, 0.1667, 0.3805], ["C", 0.8333, 0.5, 0.3805], ["C", 0.0, 0.8333, 0.3805], ["C", 0.0, 0.3333, 0.3805], ["H", 0.1667, 0.6667, 0.3561], ["H", 0.3333, 0.0, 0.3561], ["H", 0.1667, 0.1667, 0.3561], ["H", 0.3333, 0.5, 0.3561], ["H", 0.5, 0.8333, 0.3561], ["H", 0.5, 0.3333, 0.3561], ["H", 0.6667, 0.6667, 0.3561], ["H", 0.8333, 0.0, 0.3561], ["H", 0.6667, 0.1667, 0.3561], ["H", 0.8333, 0.5, 0.3561], ["H", 0.0, 0.8333, 0.3561], ["H", 0.0, 0.3333, 0.3561], ["Si", 0.0017, 0.5018, 0.9992], ["Si", 0.17, 0.833, 0.0003], ["Si", 0.0025, 0.0004, 0.0008], ["Si", 0.1671, 0.3336, 0.9989], ["Si", 0.3351, 0.666, 0.9996], ["Si", 0.3383, 0.1707, 0.0004], ["Si", 0.4998, 0.5021, 0.0002], ["Si", 0.6693, 0.8347, 0.999], ["Si", 0.5013, 0.0007, 0.9995], ["Si", 0.6725, 0.3378, 0.0007], ["Si", 0.8367, 0.6675, 0.9996], ["Si", 0.8365, 0.1683, 0.9996], ["C", 0.1696, 0.6667, 0.014], ["C", 0.3365, 0.0023, 0.0142], ["C", 0.169, 0.1677, 0.0139], ["C", 0.3333, 0.5001, 0.0143], ["C", 0.5021, 0.8342, 0.0135], ["C", 0.5043, 0.3369, 0.0141], ["C", 0.6687, 0.6685, 0.0133], ["C", 0.8354, 0.0009, 0.0138], ["C", 0.6688, 0.1679, 0.0135], ["C", 0.8363, 0.502, 0.0148], ["C", 0.0026, 0.8344, 0.0143], ["C", 0.0013, 0.3343, 0.0136], ["Si", 0.1671, 0.6663, 0.0571], ["Si", 0.3339, 0.0003, 0.0572], ["Si", 0.1669, 0.1667, 0.0571], ["Si", 0.3329, 0.4999, 0.0572], ["Si", 0.5002, 0.8332, 0.0569], ["Si", 0.5008, 0.334, 0.0573], ["Si", 0.6669, 0.6671, 0.0569], ["Si", 0.8336, 1.0, 0.0572], ["Si", 0.667, 0.1669, 0.057], ["Si", 0.8339, 0.5003, 0.0574], ["Si", 0.0004, 0.8334, 0.0572], ["Si", 0.0001, 0.3335, 0.0568], ["C", 0.1667, 0.5, 0.0716], ["C", 0.3333, 0.8333, 0.0716], ["C", 0.1667, 1.0, 0.0716], ["C", 0.3333, 0.3333, 0.0716], ["C", 0.5, 0.6667, 0.0716], ["C", 0.5, 0.1667, 0.0716], ["C", 0.6667, 0.5, 0.0716], ["C", 0.8333, 0.8333, 0.0716], ["C", 0.6667, 1.0, 0.0716], ["C", 0.8333, 0.3333, 0.0716], ["C", 0.0, 0.6667, 0.0716], ["C", 0.0, 0.1667, 0.0716], ["Si", 0.1667, 0.5, 0.1147], ["Si", 0.3333, 0.8333, 0.1147], ["Si", 0.1667, 1.0, 0.1147], ["Si", 0.3333, 0.3333, 0.1147], ["Si", 0.5, 0.6667, 0.1147], ["Si", 0.5, 0.1667, 0.1147], ["Si", 0.6667, 0.5, 0.1147], ["Si", 0.8333, 0.8333, 0.1147], ["Si", 0.6667, 1.0, 0.1147], ["Si", 0.8333, 0.3333, 0.1147], ["Si", 0.0, 0.6667, 0.1147], ["Si", 0.0, 0.1667, 0.1147], ["C", 0.1667, 0.6667, 0.1291], ["C", 0.3333, 0.0, 0.1291], ["C", 0.1667, 0.1667, 0.1291], ["C", 0.3333, 0.5, 0.1291], ["C", 0.5, 0.8333, 0.1291], ["C", 0.5, 0.3333, 0.1291], ["C", 0.6667, 0.6667, 0.1291], ["C", 0.8333, 0.0, 0.1291], ["C", 0.6667, 0.1667, 0.1291], ["C", 0.8333, 0.5, 0.1291], ["C", 0.0, 0.8333, 0.1291], ["C", 0.0, 0.3333, 0.1291], ["Si", 0.1667, 0.6667, 0.1721], ["Si", 0.3333, 0.0, 0.1721], ["Si", 0.1667, 0.1667, 0.1721], ["Si", 0.3333, 0.5, 0.1721], ["Si", 0.5, 0.8333, 0.1721], ["Si", 0.5, 0.3333, 0.1721], ["Si", 0.6667, 0.6667, 0.1721], ["Si", 0.8333, 0.0, 0.1721], ["Si", 0.6667, 0.1667, 0.1721], ["Si", 0.8333, 0.5, 0.1721], ["Si", 0.0, 0.8333, 0.1721], ["Si", 0.0, 0.3333, 0.1721], ["C", 1.0, 0.5, 0.1863], ["C", 0.1667, 0.8333, 0.1863], ["C", 0.0, 0.0, 0.1863], ["C", 0.1667, 0.3333, 0.1863], ["C", 0.3333, 0.6667, 0.1863], ["C", 0.3333, 0.1667, 0.1863], ["C", 0.5, 0.5, 0.1863], ["C", 0.6667, 0.8333, 0.1863], ["C", 0.5, 1.0, 0.1863], ["C", 0.6667, 0.3333, 0.1863], ["C", 0.8333, 0.6667, 0.1863], ["C", 0.8333, 0.1667, 0.1863], ["Si", 1.0, 0.5, 0.2294], ["Si", 0.1667, 0.8333, 0.2294], ["Si", 0.0, 0.0, 0.2294], ["Si", 0.1667, 0.3333, 0.2294], ["Si", 0.3333, 0.6667, 0.2294], ["Si", 0.3333, 0.1667, 0.2294], ["Si", 0.5, 0.5, 0.2294], ["Si", 0.6667, 0.8333, 0.2294], ["Si", 0.5, 1.0, 0.2294], ["Si", 0.6667, 0.3333, 0.2294], ["Si", 0.8333, 0.6667, 0.2294], ["Si", 0.8333, 0.1667, 0.2294], ["C", 0.1667, 0.6667, 0.2438], ["C", 0.3333, 0.0, 0.2438], ["C", 0.1667, 0.1667, 0.2438], ["C", 0.3333, 0.5, 0.2438], ["C", 0.5, 0.8333, 0.2438], ["C", 0.5, 0.3333, 0.2438], ["C", 0.6667, 0.6667, 0.2438], ["C", 0.8333, 0.0, 0.2438], ["C", 0.6667, 0.1667, 0.2438], ["C", 0.8333, 0.5, 0.2438], ["C", 0.0, 0.8333, 0.2438], ["C", 0.0, 0.3333, 0.2438], ["H", 0.1667, 0.6667, 0.2682], ["H", 0.3333, 0.0, 0.2682], ["H", 0.1667, 0.1667, 0.2682], ["H", 0.3333, 0.5, 0.2682], ["H", 0.5, 0.8333, 0.2682], ["H", 0.5, 0.3333, 0.2682], ["H", 0.6667, 0.6667, 0.2682], ["H", 0.8333, 0.0, 0.2682], ["H", 0.6667, 0.1667, 0.2682], ["H", 0.8333, 0.5, 0.2682], ["H", 0.0, 0.8333, 0.2682], ["H", 0.0, 0.3333, 0.2682], ["O", 0.8574, 0.3646, 0.9076], ["O", 0.0079, 0.218, 0.8431], ["Hf", 0.2168, 0.7145, 0.6965], ["O", 0.7377, 0.2794, 0.7912], ["In", 0.9242, 0.8002, 0.814], ["O", 0.8518, 0.8748, 0.8987], ["O", 0.5064, 0.9971, 0.9616], ["O", 0.9475, 0.6217, 0.8004], ["O", 0.4539, 0.1369, 0.7778], ["O", 0.0389, 0.7148, 0.9063], ["O", 0.5197, 0.1967, 0.9084], ["Hf", 0.0124, 0.732, 0.7538], ["O", 0.3807, 0.5623, 0.7689], ["O", 0.3787, 0.0268, 0.8517], ["In", 0.1959, 0.8475, 0.8754], ["O", 0.4748, 0.8979, 0.8002], ["O", 0.8229, 0.646, 0.6619], ["In", 0.225, 0.3238, 0.815], ["O", 0.491, 0.4947, 0.6619], ["Hf", 0.9933, 0.3435, 0.8804], ["O", 0.0, 0.9997, 0.9622], ["O", 0.6687, 0.7433, 0.7194], ["Hf", 0.8234, 0.9435, 0.7417], ["O", 0.8643, 0.5195, 0.7448], ["O", 0.2317, 0.1914, 0.8476], ["O", 0.3272, 0.1605, 0.6615], ["Hf", 0.1442, 0.9856, 0.6916], ["O", 0.2414, 0.9048, 0.7255], ["O", 0.0211, 0.6936, 0.7072], ["Hf", 0.6899, 0.6884, 0.8829], ["O", 0.504, 0.0003, 0.6615], ["Hf", 0.5195, 0.0996, 0.8184], ["In", 0.1126, 0.5709, 0.811], ["Hf", 0.6618, 0.89, 0.8165], ["O", 0.2444, 0.2413, 0.7743], ["O", 0.9965, 0.5073, 0.9625], ["O", 0.1766, 0.8331, 0.9634], ["Hf", 0.0259, 0.047, 0.866], ["O", 0.8511, 0.933, 0.8355], ["In", 0.3107, 0.4727, 0.9325], ["O", 0.8155, 0.3187, 0.7092], ["Hf", 0.8987, 0.5665, 0.9311], ["O", 0.0559, 0.8878, 0.8504], ["O", 0.9802, 0.1627, 0.9012], ["Hf", 0.5913, 0.5964, 0.7547], ["O", 0.3486, 0.6677, 0.9616], ["O", 0.6715, 0.9978, 0.9131], ["O", 0.8319, 0.1571, 0.9618], ["Hf", 0.5045, 0.6687, 0.6894], ["O", 0.9903, 0.4963, 0.6629], ["O", 0.6455, 0.4693, 0.7169], ["O", 0.3597, 0.8128, 0.8983], ["In", 0.5298, 0.3685, 0.935], ["Hf", 0.8844, 0.2246, 0.8074], ["Hf", 0.6754, 0.3373, 0.752], ["O", 0.4887, 0.4995, 0.9628], ["O", 0.4164, 0.473, 0.7181], ["Hf", 0.4878, 0.8323, 0.9327], ["O", 0.6147, 0.7888, 0.7744], ["O", 0.5609, 0.7445, 0.8501], ["O", 0.4088, 0.7628, 0.7181], ["In", 0.182, 0.9978, 0.9409], ["O", 0.0114, 0.9957, 0.6617], ["O", 0.8263, 0.173, 0.6621], ["Hf", 0.3999, 0.7573, 0.7643], ["O", 0.7494, 0.6327, 0.844], ["In", 0.2034, 0.3783, 0.7449], ["O", 0.0008, 0.9307, 0.7265], ["Hf", 0.4567, 0.3216, 0.6937], ["O", 0.1463, 0.5078, 0.7126], ["O", 0.6422, 0.8119, 0.6607], ["O", 0.5328, 0.1943, 0.7179], ["O", 0.19, 0.4872, 0.8943], ["Hf", 0.4003, 0.2108, 0.874], ["O", 0.4984, 0.6669, 0.9064], ["O", 0.2719, 0.1732, 0.7164], ["O", 0.1636, 0.3294, 0.9621], ["Hf", 0.2666, 0.0736, 0.7581], ["O", 0.6746, 0.8472, 0.9609], ["Hf", 0.849, 0.0066, 0.933], ["O", 0.1971, 0.0456, 0.8964], ["O", 0.3476, 0.1788, 0.9628], ["O", 0.8369, 0.0482, 0.7823], ["O", 0.843, 0.6654, 0.9629], ["O", 0.2223, 0.7109, 0.8463], ["In", 0.7564, 0.4601, 0.8237], ["O", 0.0117, 0.2032, 0.7247], ["O", 0.8257, 0.7515, 0.7674], ["O", 0.1505, 0.3271, 0.6615], ["Hf", 0.6484, 0.122, 0.6929], ["O", 0.6953, 0.0832, 0.8326], ["O", 0.1899, 0.691, 0.7685], ["In", 0.6826, 0.1857, 0.9321], ["O", 0.3312, 0.6691, 0.6622], ["O", 0.7013, 0.0149, 0.7211], ["Hf", 0.3539, 0.6552, 0.8681], ["O", 0.3859, 0.3636, 0.9011], ["O", 0.276, 0.517, 0.8323], ["Hf", 0.8354, 0.5171, 0.6936], ["O", 0.1823, 0.8419, 0.6623], ["O", 0.9247, 0.4052, 0.8404], ["O", 0.6814, 0.3442, 0.9624], ["O", 0.6512, 0.3315, 0.6634], ["O", 0.6134, 0.4496, 0.7789], ["O", 0.5618, 0.2927, 0.8407], ["Hf", 0.0031, 0.3187, 0.691], ["O", 0.1152, 0.9149, 0.7824], ["O", 0.7063, 0.5437, 0.9085], ["O", 0.072, 0.3711, 0.7865]]}, "definitions": "The barrier for holes is the channel's valence edge less the insulator's, and that for electrons is the insulator's conduction edge less the channel's. By our own rule, the glass's valence edge passes over one filled level for every 20 anions, which in oxides usually puts it 0.2 to 0.7 eV under the highest, and with nitrogen can put it further. Its conduction edge passes over up to as many empty levels that are spread over fewer than ten atoms.", "run_times": ["r²SCAN and HSE06 on the channel's crystal (8 atoms): 8 s on 16 vCPUs (Intel Xeon).", "melt, quench and vibrations of the glass with PET-MAD, 6 runs (114 atoms): 968 to 2,428 s each on 4 vCPUs (AMD EPYC, Intel Xeon).", "r²SCAN relaxation of the glass in the DFT code, 6 runs (114 atoms): 215 to 693 s each on 16 vCPUs (AMD EPYC, Intel Xeon).", "levels of the glass in the DFT code, once with HSE06 and twice with dielectric-dependent PBE0, 6 runs (114 atoms): 600 to 2,078 s each on 16 vCPUs (AMD EPYC, Intel Xeon).", "melt and quench of the insulator on the channel with PET-MAD, 10 runs (277 atoms): 1,181 to 1,720 s each on 16 vCPUs (AMD EPYC).", "r²SCAN relaxation of the stack in the DFT code, 10 runs (373 atoms): 213 to 654 s each on 16 vCPUs (AMD EPYC, Intel Xeon)."]}